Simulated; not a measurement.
{"material": "amorphous Si₅₄Mg₄₀B₆ oxynitride with 35% N", "nominal_atomic_percent": {"B": 2.57, "Mg": 17.12, "N": 20.02, "O": 37.18, "Si": 23.11}, "how_its_cells_were_made": "The learned potential PET-MAD-S 1.6 cooled 6 melts of about 99 atoms (starting temperature 3700 to 4300 K) at 100 to 120 K/ps, with its pressure corrected to DFT's, to 45% of their starting temperature, and then to 300 K in a few ps. VASP, in r²SCAN+rVV10 without spin, then relaxed each glass's atoms and volume at 0 K. Springs kept the hot anions from pairing. So fast a quench leaves more disorder than a real glass has, and the composition may really crystallise or unmix.", "caution": "Some of these results are doubtful; see the notes after them.", "cell": "Number 4 of 6. One cell's values scatter about the glass's.", "atoms_in_the_cell": {"B": 3, "Mg": 16, "N": 19, "O": 36, "Si": 22}, "structure": {"method": "A learned potential's quench, last relaxed in r²SCAN+rVV10 by our DFT code.", "cubic_cell_side_angstrom": 10.412, "positions_angstrom": {"B": [[1.15, 2.18, 3.04], [1.79, 1.06, 0.72], [4.82, 2.9, 5.18]], "Mg": [[10.38, 6.85, 9.4], [1.82, 3.94, 0.79], [5.46, 0.73, 7.55], [5.37, 5.87, 9.93], [6.3, 9.46, 2.4], [1.3, 9.66, 9.39], [8.96, 5.16, 7.23], [9.48, 9.56, 1.52], [9.51, 3.92, 3.95], [3.4, 4.7, 7.26], [2.76, 4.32, 4.48], [2.72, 7.56, 4.62], [10.14, 2.33, 9.21], [2.74, 10.28, 5.72], [6.98, 4.22, 2.11], [7.98, 2.57, 6.67]], "N": [[6.37, 6.17, 1.6], [5.75, 1.85, 5.49], [1.48, 1.94, 1.77], [5.74, 3.97, 9.39], [8.85, 6.07, 0.13], [10.27, 4.72, 5.66], [5.07, 9.15, 8.28], [1.56, 1.28, 9.69], [4.68, 4.22, 5.68], [3.87, 8.4, 6.07], [0.41, 9.49, 2.93], [2.4, 8.2, 8.77], [2.53, 10.14, 1.01], [10.25, 2.18, 6.95], [0.68, 10.04, 5.7], [4.13, 3.39, 1.25], [4.05, 6.35, 8.36], [0.82, 2.71, 4.2], [4.35, 1.29, 9.8]], "O": [[5.79, 8.0, 3.83], [3.2, 3.3, 8.97], [8.47, 0.45, 6.15], [3.93, 2.69, 3.97], [4.74, 0.77, 2.1], [7.81, 3.4, 0.4], [10.33, 6.63, 7.39], [6.5, 9.29, 5.9], [6.65, 7.39, 9.81], [9.97, 10.28, 8.15], [8.83, 8.74, 4.63], [7.36, 4.51, 6.4], [8.92, 4.51, 2.3], [1.55, 5.76, 9.87], [2.97, 9.57, 3.84], [0.01, 3.73, 0.14], [5.98, 6.69, 6.1], [3.67, 6.49, 0.56], [10.0, 8.75, 10.08], [7.0, 1.85, 8.35], [3.29, 0.97, 7.34], [7.83, 8.47, 1.54], [6.47, 5.33, 4.02], [4.11, 6.24, 3.24], [8.2, 2.62, 4.56], [0.63, 7.46, 4.85], [2.28, 5.96, 5.79], [2.25, 7.7, 2.34], [8.6, 3.73, 8.49], [6.23, 2.58, 2.86], [2.23, 3.42, 6.31], [2.06, 5.04, 2.44], [7.23, 0.25, 3.78], [5.39, 9.4, 0.55], [7.52, 9.64, 9.13], [9.21, 0.7, 0.15]], "Si": [[5.44, 8.11, 5.55], [0.71, 3.19, 5.89], [9.12, 4.48, 0.68], [7.23, 3.21, 9.23], [6.1, 5.12, 5.66], [4.6, 2.39, 2.48], [4.19, 0.16, 0.65], [10.09, 0.55, 6.64], [7.61, 7.02, 0.77], [0.07, 9.0, 4.51], [5.74, 6.47, 3.1], [6.13, 8.89, 9.48], [0.67, 6.19, 5.98], [2.79, 6.7, 9.47], [4.54, 3.05, 10.06], [2.94, 1.63, 8.77], [7.79, 9.83, 5.13], [9.05, 9.96, 9.46], [2.96, 6.3, 2.03], [6.86, 1.85, 4.22], [3.86, 8.05, 7.82], [2.04, 9.35, 2.53]]}}, "density": {"method": "The volume that VASP's r²SCAN+rVV10 gave after the learned potential's quench.", "known_error": "It was 4% from the measured density (root mean square) in 45 oxide glasses and dense films.", "g_per_cm3": 2.77}, "thermal_conductivity": {"method": "Calculated by the harmonic theory of Allen and Feldman, in r²SCAN+rVV10 without spin, by our plane-wave PAW DFT code. That relaxed the cell's atoms again at its volume, to 0.003 eV/Å, and found its force constants by perturbation theory, at 500 eV and Γ. They were interpolated to 4×4×4 wavevectors, with the long-ranged forces of the Born charges. A mode's diffusivity sums its couplings to the others by the heat flux, and we gave that sum's delta function a Gaussian's standard deviation of 1.6 meV, which is four spacings of the lower half of the modes. The modes have Bose–Einstein statistics, and the structure is frozen at every temperature. Anharmonicity, the long free paths of sound waves, any electrons' heat and a film's interfaces are left out.", "known_error": "It usually reads low, and it failed its check on films. For about 55 bulk oxide glasses at room temperature, it gave a median 0.8 of the measured value, and 0.65 to 1.1 for eight in ten. About a quarter of those were measured as diffusivities, which we multiplied by our own heat capacities. For 19 oxide and nitride films the median was 0.8 too, but that range was 0.5 to 1.6, and it predicted the changes between one laboratory's films no better than assuming none. In–Zn and In–Ga–Zn oxides read 0.45 to 0.75, and no oxide of Hf or Zr could be checked. Other temperatures are nearly unchecked, and the cold values can be much lower still, as Si₃N₄'s was at 100 K.", "at_300_k_w_per_m_k": 1.07, "along_x_y_and_z_at_300_k_w_per_m_k": [1.09, 1.04, 1.08], "by_temperature_w_per_m_k": {"100 K": 0.483, "150 K": 0.714, "200 K": 0.874, "250 K": 0.987, "300 K": 1.07, "400 K": 1.18, "500 K": 1.24, "600 K": 1.28}}, "dielectric_response": {"method": "Perturbation theory in r²SCAN+rVV10 by our DFT code, on a shifted 2×2×2 mesh, with the ions' part from the harmonic modes at Γ. One soft mode can dominate that part in a cell.", "known_error": "These weren't themselves checked against measurements. In 356 oxide cells both constants were a median 2% above those of a method in VASP, whose static constant erred by about 25% against measured oxides. That one was 1.6 to 1.8 times too high for five of nine films with much La or Zr, and only 0.4 to 0.6 of the four highest measured constants, those of Nb₂O₅, SrTa₂O₆, LaLuO₃ and a bismuth borate.", "electronic_dielectric_constant": 3.0, "static_dielectric_constant": 7.88, "mean_born_charges_e": {"B": 1.99, "Mg": 2.08, "N": -2.13, "O": -1.83, "Si": 3.05}}, "notes_on_the_results": {"caution": ["In this cell, as last relaxed in r²SCAN+rVV10 by our DFT code, boron has only two neighbours within 2 Å at 1 of 3 sites. The learned potential's fast quench often leaves such atoms, which a real glass needn't have. In r²SCAN+rVV10, cells with them typically have a harmonic mode at 1,800 to 2,100 cm⁻¹, which cells without them lack."]}, "run_times": ["r²SCAN+rVV10 relaxation, perturbation theory with a field and Allen–Feldman sums in our DFT code (96 atoms): 403 s on 16 vCPUs (AMD EPYC)."]}